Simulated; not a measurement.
{"formula": "Bi2Si2O7", "space_group": "C2/m", "property": "spin–orbit splittings at the band edges", "method": {"name": "r²SCAN with spin–orbit coupling", "program": "dft", "known_error": "In our tests on 11 semiconductors with no atom heavier than tellurium, r²SCAN's split-off energies were typically 5% under the measured ones (in Carrier and Wei, arXiv:cond-mat/0403409), while its gaps are usually too narrow, and its spin splittings have had only one test against measurement (Sakano et al., arXiv:1205.3005)."}, "notes": ["The bands, and so the gap, were made self-consistent with spin–orbit coupling, with no atom moved.", "The crystal has an inversion, which with time reversal keeps every level twofold, so no band's spins are split.", "Coordinates of k are in the reciprocal axes of the conventional cell.", "The remaining notes are on the crystal's structure and ground state.", "With spin–orbit coupling a gap in r²SCAN is usually too narrow, so it needn't be nearer the real one than the gap without."], "structure": {"cell": {"a": 7.093, "b": 9.271, "c": 4.714, "beta": 99.98}, "sites": [["Bi", "4g", 0, 0.3061, 0], ["Si", "4i", 0.2185, 0, 0.4286], ["O", "2c", 0, 0, 0.5], ["O", "4i", 0.3691, 0, 0.7356], ["O", "8j", 0.2504, 0.1456, 0.2511]], "relaxed_in": "r²SCAN", "starting_structure": "a calculated one, made by putting other elements into a structure from the Materials Project or the Crystallography Open Database and relaxing it with the learned potential PET-OMat"}, "values": {"r²SCAN_gap_without_the_coupling_eV": 2.74, "r²SCAN_gap_with_the_coupling_eV": 2.28, "valence_top_at": "near k = (0.22, 0, 0.34)", "conduction_bottom_at": "zone-boundary point k = (0, 0, 0.5)", "valence_spin_splitting_meV": 0, "valence_spin_splitting_coefficient_α_eV_Å": 0, "conduction_spin_splitting_meV": 0, "conduction_spin_splitting_coefficient_α_eV_Å": 0}, "ground_state": {"method": "r²SCAN", "program": "dft", "energy_above_hull_meV_per_atom": 53, "magnetic_order": "none"}, "notes_on_the_results": {"notes": ["Without the coupling, neither edge is a threefold level that lies clear of the other bands, so no split-off energy is given.", "The remaining notes are on the crystal's structure and ground state.", "Without spin–orbit coupling, a wide gap in r²SCAN of an oxide of Bi is typically within about 10% of the measured edge of absorption."]}, "run_times": {"this_property": ["r²SCAN+SOC single point with band energies (11 atoms, 75 k-points, with a search for the band edges): 65 s on 16 vCPUs (AMD EPYC)."]}}